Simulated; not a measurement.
{"formula": "ScNiSb", "space_group": "P6_3/mmc", "property": "Bader charges", "method": {"name": "r²SCAN, with Bader's analysis of the density", "program": "our DFT code", "known_error": "In our tests on over 100 crystals, our DFT code's and VASP's mean charges of an element differed by 0.01 e in the median, and by about 0.3 e at most, in perchlorates, where our DFT code's match a calculation with all the electrons."}, "notes": ["Sites are numbered by element in the order of the structure's list, and are given only where an element's atoms differ by 0.05 e or more.", "A Bader charge is not an oxidation state: in a salt it's usually smaller, and in an alloy it also counts how the atoms share the space.", "Our own script averages the atoms' charges, and gives any maximum of the density on a bond between two like atoms of a non-metal or metalloid to those atoms.", "Electrons between the atoms, as in an electride, count as an atom's unless the density has a maximum there.", "The values leave out spin–orbit coupling."], "caution": "The crystal's structure or ground state is in some doubt; see the notes after the results.", "structure": {"cell": {"a": 4.189, "c": 14.616}, "sites": [["Sc", "2a", 0, 0, 0], ["Sc", "2b", 0, 0, 0.25], ["Ni", "4f", "1/3", "2/3", 0.158], ["Sb", "4f", "1/3", "2/3", 0.6169]], "relaxed_in": "r²SCAN", "starting_structure": "a guess, made by putting other elements into a known structure and scaling its cell"}, "values": {"mean_charges_e": {"Sc": 1.57, "Ni": -0.65, "Sb": -0.92}, "charges_of_unlike_sites_e": {"Sc1": 1.54, "Sc2": 1.59}, "mean_basin_volumes_Å3": {"Sc": 11.5, "Ni": 16.1, "Sb": 27.9}}, "ground_state": {"method": "r²SCAN", "program": "our DFT code", "energy_above_hull_meV_per_atom": 209, "magnetic_order": "none"}, "notes_on_the_results": {"notes": ["The remaining notes are on the crystal's structure and ground state.", "The crystal's relaxation moved far from the starting structure.", "The crystal lies 209 meV per atom above another structure of this formula, one from the Materials Project in space group F-43m."]}, "run_times": {"this_property": ["Our DFT code, r²SCAN single point with Bader charges (12 atoms, 576 k-points): 28 s on 4 vCPUs (AMD EPYC)."]}}